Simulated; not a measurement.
{"formula": "CrAlP", "space_group": "I4mm", "property": "elastic stiffness", "method": {"name": "r²SCAN, from the stresses under strains of about 1% with the atoms relaxed, at 0 K", "program": "dft", "known_error": "In our tests of r²SCAN on semiconductors and insulators without moments, the bulk modulus was typically 6% from the measured one (167 crystals), and the shear modulus 4%, mostly too high (57). The strained cells have tetrahedra with Blöchl's correction."}, "notes": ["The constants are the independent ones, in Voigt's notation, with x along a and y in the plane of a and b.", "The first three moduli are a polycrystal's, as Hill's means of Reuss's and Voigt's bounds, and they give the sound speeds and the Debye temperature. The hydrostatic bulk modulus is a single crystal's, in the limit of zero pressure. The minimum conductivity is Cahill's estimate of what vibrations alone would carry in the same solid fully disordered, at high temperature, and isn't the crystal's.", "An elastically stable crystal can still have unstable vibrations.", "The remaining notes are on the crystal's structure and ground state.", "r²SCAN puts the magnetic metals Cr, Fe and Co too low in energy beside many of their compounds, so one that has been made can seem unstable, most of all where that element is among its competing phases."], "caution": "The crystal's structure or ground state is in some doubt; see the notes after the results.", "values": {"bulk_modulus_GPa": 168, "shear_modulus_GPa": 151, "young_modulus_GPa": 348, "poisson_ratio": 0.15, "elastically_stable": true, "elastic_constants_GPa": {"C11": 396, "C12": 72.5, "C13": 93.6, "C33": 235, "C44": 177, "C66": 171}, "density_g_per_cm3": 5.0, "hydrostatic_bulk_modulus_GPa": 164, "bulk_modulus_bounds_GPa": [164, 172], "shear_modulus_bounds_GPa": [145, 156], "universal_anisotropy_index": 0.43, "bulk_over_shear_modulus": 1.12, "young_moduli_along_x_y_z_GPa": [355, 355, 198], "linear_compressibilities_along_x_y_z_per_TPa": [1.53, 1.53, 3.03], "longitudinal_sound_speed_km_per_s": 8.59, "transverse_sound_speed_km_per_s": 5.49, "mean_sound_speed_km_per_s": 6.03, "debye_temperature_K": 781, "minimum_lattice_thermal_conductivity_W_per_m_K": 2.1}, "structure": {"cell": {"a": 3.032, "c": 7.942}, "sites": [["Cr", "2a", 0, 0, 0], ["Al", "2a", 0, 0, 0.3156], ["P", "2a", 0, 0, 0.6308]], "relaxed_in": "r²SCAN", "starting_structure": "a calculated one from the Alexandria database"}, "ground_state": {"method": "r²SCAN", "program": "dft", "energy_above_hull_meV_per_atom": 208, "magnetic_order": "none"}, "notes_on_the_results": {"notes": ["The remaining notes are on the crystal's structure and ground state.", "In r²SCAN, a gap as narrow as this crystal's is often half the real one, or less."]}, "run_times": {"this_property": ["r²SCAN relaxation in a fixed cell for the elastic constants, 4 runs (3 atoms, 24×24×24 k-mesh, 3 steps): 14 to 46 s each on 16 vCPUs, summing to 1.7 min."]}}